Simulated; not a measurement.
{"defect": "In in place of Hf", "place": "0.6 Å into the amorphous HfO₂ from interface 2, amorphous InGa₃Zn₂O₈ over amorphous HfO₂", "stack": "amorphous HfO₂ on amorphous InGa₃Zn₂O₈", "series": ["In on the Hf site of amorphous HfO₂ in a stack of amorphous HfO₂ on amorphous InGa₃Zn₂O₈, by its depth at interface 2, amorphous InGa₃Zn₂O₈ over amorphous HfO₂"], "model": "The clean cell has 260 atoms and is 11.0 × 11.0 Å in the plane. It repeats 14 Å of amorphous InGa₃Zn₂O₈ and 12 Å of amorphous HfO₂, with no vacuum. The periodic stack has 14 Å of amorphous InGa₃Zn₂O₈ and 12 Å of amorphous HfO₂, with two abrupt interfaces and no hydrogen. Both glasses were melted and quenched together, with walls to keep their cations from mixing, on the learned potential NEP89, and then annealed on the learned potential PET-MAD, while a restraint kept the layers from polarising along the normal. This one was chosen from 8 that r²SCAN relaxed, by their energies, gaps, built-in fields and odd coordinations. It was quenched as InGaZnO₄, and Ga then replaced half of the In, evenly in depth and on the sites with fewer neighbours. r²SCAN aged it by keeping whichever of 601 local disturbances lowered it, and relaxed its atoms and its period at a fixed area. The glass rearranged on that replacement, with atoms moving by up to 2.3 Å, so a site may have other neighbours than in the InGaZnO₄ stack. It is one model of many possible local structures.", "method": "Plane-wave PAW DFT in our DFT code, with waves that fade out about a cutoff of 510 eV and end at 561, the one k-point (¼, ¼, ¼) and 0.01 eV of Gaussian smearing. The meta-GGA r²SCAN and the screened hybrid HSE06 each relaxed all the atoms, at a fixed lattice. The learned potential PET-MAD, which knows no charge, relaxed 46 starts near this site and proposed 11 forms. Rough neutral single points, and then the relaxed states' orbitals, suggested which charges could be stable with the Fermi level between about -0.2 and 4.5 eV on HSE06's scale below. No charge past ±4 was tried, nor past ±2 in a cell that differs from the clean one only by an O atom or an added H. r²SCAN relaxed the likeliest forms, and some that were built by rule, with the charge +1, 0 or −1. In each charge that it held, it also relaxed any new form among the lowest two that another learned potential found from those forms and 32 or more distortions. That search had two rounds, whose starts and forms are counted together, repeats included. The second had more and other distortions, and handed up to twice as many forms to r²SCAN. HSE06 relaxed the lowest of them and further starts, with the charge +1, 0 or −1. Each charge's lowest state was then solved again, in every functional, with a free spin and a search for lower electronic states. A charge counts only if it stays at the defect. Its periodic images are removed by this study's own solution of Komsa and Pasquarello's model, with a Gaussian charge and a fitted dipole between layers of calculated permittivity, lined up at the far atoms. As a check, HSE06 relaxed each state again in a cell of twice the area, without that search. A layer's band edges are calculated apart, in the same functional on a k-mesh, and lined up by the potential at its inner atoms. They are the bulk material's, and lack a thin layer's confinement, though a monolayer's are those of the lone sheet. A crystal's have r²SCAN's shift from spin–orbit coupling, which nothing else has, and a glass's lie in the tails of its bands. No energy has vibrations or temperature.", "known_errors": "Against 10 measured levels of dangling bonds at Si and SiC under SiO₂, HSE06 was 0.58 eV off on average (28% of the gap). That failed our check, as it did no better between like cases than predicting no change. On Si its +1/0 levels were on average 0.31 eV too low (28%), and its 0/−1 levels 0.13 eV too high (12%). On SiC those of a C adatom over a second-layer C, which may not be the measured centre, were 2.01 eV too high (62%). Against 46 measured levels of main-group defects in bulk crystals, placed in the middle of such stacks' channels, HSE06 gave a value for 43, and was 0.13 eV off on average (7% of the gap). That missed our marks, but beat predicting no change between like cases. Against 24 measured levels of transition metals placed likewise, HSE06 was 0.18 eV off on average (13% of the gap). That passed our check. Against 9 measured levels in insulators, which are less surely assigned, HSE06 gave a value for 7, and was 0.54 eV off on average (8% of the insulator's calculated gap), mostly too low. That missed our marks, but beat predicting no change between like cases. Against 36 measured valence offsets at insulators, HSE06 was 0.73 eV off on average (36% of their size), mostly too low. That missed our marks, but beat predicting no change between like cases. HSE06's isotropic hyperfine couplings were a median of 22% from 9 measured ones. That missed our marks, but beat predicting no change between like cases. A 4×4 k-mesh moved r²SCAN's formation energies of seven defects by up to 0.03 eV (about 1%) in a stack on Si that is 12 Å wide, and a Si vacancy's by 0.18 eV (about 5%) in one of 11 Å. The search for forms had one round unless the method says two, and it can miss a lower one, above all in a glass. After one round, a harder search put some charge over 0.1 eV lower in r²SCAN in 18 of 70 random defects, by 0.55 eV on average (19% of those formation energies) and up to 1.3. After two, a third round did so in 8 of 50 others, by 0.47 eV on average (23% of those formation energies) and up to 1.0. A state with fewer than two unpaired electrons had our DFT code's light search for lower electronic states, and its standard one lowered none of 180 such states. In 139 defects, VASP's r²SCAN levels on the same structures differed by 0.02 eV on average (0.8% of the first layer's HSE06 gap).", "notes": ["In HSE06 these atoms have left their sites in the clean stack, by up to 2.1 Å: in charge +1, O230. The energies and levels of such a charge include that rearrangement.", "In HSE06's charge +1 the stack's own anions have bonded to each other (O94–O98), which takes two holes. A level that makes such a bond may be the stack's own, and the search reaches it beside only some defects.", "In HSE06's charge +1 the atoms that have moved or rebonded reach nearly or right across the cell, so that form may need its own periodic images. ", "The defect may have further levels in its own layer's wider gap, since a charge whose orbital lies in the bands of amorphous InGa₃Zn₂O₈ can't be kept on it here.", "In HSE06 the valence band of amorphous HfO₂ reaches into the gap of amorphous InGa₃Zn₂O₈, to 0.07 eV, so a level or a Fermi level under that lies in that band."], "conventions": "Edges, levels and orbitals count from each functional's own valence edge of amorphous InGa₃Zn₂O₈, where that layer comes nearest to the defect. A formation energy has the Fermi level there, and exchanges atoms with tetragonal In and hcp Hf. A solid element has its r²SCAN structure, a dense k-mesh, and no spin unless it's Cr, Mn, Fe, Co or Ni. A hybrid's energy for a metal is a doubtful zero, as the program often warned there of an unstable state, and its search lowered Co and Ni by 0.1 to 0.3 eV an atom. Atoms keep their numbers in the clean stack. The near atoms' places count from the defect's centre, with z across the layers. Each is at its periodic image nearest that, so a bond may cross the cell's edge. An IAO charge is an atom's charge in our DFT code's intrinsic atomic orbitals. A distortion includes any shift of whole layers against each other, which so small a cell can exaggerate.", "the_site_in_the_clean_stack_in_HSE06": {"atoms": [{"atom": "Hf169", "bonds_angstrom": ["O 1.991", "O 2.019", "O 2.087", "O 2.107", "O 2.166", "O 2.169"], "iao_charge": 1.53}]}, "band_edges_eV": {"HSE06": {"amorphous InGa₃Zn₂O₈": {"valence": 0.0, "conduction": 2.86}, "amorphous HfO₂": {"valence": 0.07, "conduction": 5.62}}, "HISS": {"amorphous InGa₃Zn₂O₈": {"valence": 0.0, "conduction": 3.81}, "amorphous HfO₂": {"valence": 0.14, "conduction": 6.49}}, "TASK": {"amorphous InGa₃Zn₂O₈": {"valence": 0.0, "conduction": 2.71}, "amorphous HfO₂": {"valence": -0.09, "conduction": 5.23}}, "r²SCAN": {"amorphous InGa₃Zn₂O₈": {"valence": 0.0, "conduction": 1.71}, "amorphous HfO₂": {"valence": -0.07, "conduction": 4.37}}}, "lowest held charges as the Fermi level rises through the gap of amorphous InGa₃Zn₂O₈": {"HSE06": ["+1", "−1"], "HISS": ["+1", "−1"], "TASK": ["+1", "−1"], "r²SCAN": ["+1", "−1"]}, "charge_transition_levels": [{"charges": "+1/0", "eV": {"HSE06": 2.26, "HISS": 2.95, "TASK": 1.23, "r²SCAN": 1.01}, "against amorphous InGa₃Zn₂O₈": {"in the gap": ["HSE06", "HISS", "TASK", "r²SCAN"]}, "in_HSE06": {"both_charges_can_be_the_lowest": false, "mass_weighted_distortion_angstrom_root_u": 23.5, "note": "The two charges differ in their bonds, so the distortion and any relaxation energy include that rebonding, which may have a barrier.", "from the edges of amorphous InGa₃Zn₂O₈, eV": {"over_valence": 2.26, "under_conduction": 0.6}, "from the edges of amorphous HfO₂, eV": {"over_valence": 2.19, "under_conduction": 3.36}}}, {"charges": "+1/−1", "eV": {"HSE06": 1.61, "HISS": 2.16, "TASK": 0.69, "r²SCAN": 0.64}, "against amorphous InGa₃Zn₂O₈": {"in the gap": ["HSE06", "HISS", "TASK", "r²SCAN"]}, "in_HSE06": {"both_charges_can_be_the_lowest": true, "mass_weighted_distortion_angstrom_root_u": 23.7, "note": "The two charges differ in their bonds, so the distortion and any relaxation energy include that rebonding, which may have a barrier.", "from the edges of amorphous InGa₃Zn₂O₈, eV": {"over_valence": 1.61, "under_conduction": 1.25}, "from the edges of amorphous HfO₂, eV": {"over_valence": 1.54, "under_conduction": 4.02}}}, {"charges": "0/−1", "eV": {"HSE06": 0.95, "HISS": 1.37, "TASK": 0.15, "r²SCAN": 0.27}, "against amorphous InGa₃Zn₂O₈": {"in the gap": ["HSE06", "HISS", "TASK", "r²SCAN"]}, "in_HSE06": {"both_charges_can_be_the_lowest": false, "mass_weighted_distortion_angstrom_root_u": 4.4, "from the edges of amorphous InGa₃Zn₂O₈, eV": {"over_valence": 0.95, "under_conduction": 1.91}, "from the edges of amorphous HfO₂, eV": {"over_valence": 0.88, "under_conduction": 4.67}, "at the fixed atoms of charge 0": {"vertical_level_eV": 2.32, "relaxation_energy_eV": 1.36}, "eV in a cell of twice the area": 0.87}}], "U = E(q+1) + E(q−1) − 2E(q), in eV, by q": {"0": {"HSE06": -1.31, "HISS": -1.59, "TASK": -1.08, "r²SCAN": -0.74}}, "charge_states": [{"charge": "+1", "formation_energy_eV": {"HSE06": 5.35, "HISS": 5.03, "r²SCAN": 6.22}, "in_HSE06": {"net_spin_moment_mu_B": 0, "atoms": [{"atom": "In261", "bonds_angstrom": {"O244": 2.029, "O98": 2.158, "O186": 2.158, "O86": 2.203, "O62": 2.21, "O230": 2.238}, "iao_charge": 1.16}, {"atom": "Ga13", "bonds_angstrom": {"O110": 1.887, "O102": 1.897, "O206": 1.962, "O107": 2.007, "O222": 2.008}, "iao_charge": 1.03, "iao_charge_in_the_clean_stack": 1.02}, {"atom": "O231", "bonds_angstrom": {"Zn44": 1.98, "In32": 2.11, "In24": 2.184}, "bond_angles_degrees": [100.0, 111.1, 130.3], "iao_charge": -0.99, "iao_charge_in_the_clean_stack": -0.94}, {"atom": "Ga14", "bonds_angstrom": {"O188": 1.849, "O185": 1.86, "O236": 1.955, "O124": 2.045, "O121": 2.049}, "iao_charge": 1.08, "iao_charge_in_the_clean_stack": 1.1}, {"atom": "O115", "bonds_angstrom": {"Ga4": 1.831, "Ga30": 1.892, "In34": 2.118}, "bond_angles_degrees": [114.1, 114.5, 128.8], "iao_charge": -0.81, "iao_charge_in_the_clean_stack": -0.78}, {"atom": "In32", "bonds_angstrom": {"O231": 2.11, "O70": 2.139, "O93": 2.201, "O192": 2.267, "O75": 2.269, "O233": 2.366}, "iao_charge": 1.2, "iao_charge_in_the_clean_stack": 1.19}, {"atom": "O230", "bonds_angstrom": {"Zn44": 1.966, "Hf155": 2.072, "In261": 2.238}, "bond_angles_degrees": [106.2, 116.8, 128.2], "iao_charge": -0.95, "iao_charge_in_the_clean_stack": -1.03}, {"atom": "Ga40", "bonds_angstrom": {"O68": 1.802, "O134": 1.813, "O77": 1.851, "O122": 1.954}, "bond_angles_degrees": [87.9, 104.5, 106.4, 109.0, 122.3, 125.2], "iao_charge": 1.08, "iao_charge_in_the_clean_stack": 1.1}], "new_bonds_angstrom": {"Ga14–O121": 2.05, "Zn49–O94": 2.23, "Zn52–O124": 2.06, "Zn52–O220": 2.09, "Zn53–O186": 2.0, "Zn54–O96": 2.13, "O62–In261": 2.21, "O86–In261": 2.2, "O94–O98": 1.43, "O98–In261": 2.16, "Hf141–O186": 2.21, "Hf148–O186": 2.2, "O186–In261": 2.16, "O230–In261": 2.24, "O244–In261": 2.03}, "broken_bonds_angstrom": {"Ga13–O231": 2.64, "Ga14–O115": 2.96, "In32–O230": 4.12, "Ga40–O123": 2.89, "Zn44–O186": 3.91, "Zn49–O98": 2.87, "Zn50–O230": 3.73, "Zn52–O96": 3.05, "Zn53–O94": 2.41, "Zn54–O103": 2.94, "O94–Hf141": 4.84, "O98–Hf148": 2.89, "Hf155–O186": 4.38}, "largest_move_of_a_host_atom_angstrom": {"within 5 Å": 2.91, "beyond": 0.91}, "included_correction_for_periodic_images_eV": -0.05, "near_atoms_angstrom": {"In261": [0.01, 0.07, 0.01], "O244": [-0.31, 1.5, -1.4], "O186": [1.14, -1.56, -0.84], "O98": [-0.05, -1.31, 1.66], "O86": [-1.59, -1.15, -0.88], "O62": [-1.15, 1.05, 1.62], "O230": [1.67, 1.24, 0.94], "O94": [0.19, -2.71, 1.42], "Hf148": [-0.52, -2.98, -0.65], "Zn53": [2.4, -2.27, 0.55], "O189": [2.59, 1.16, -1.81], "Zn44": [2.3, 0.18, 2.47], "O208": [0.65, -0.33, -3.33], "Ga35": [0.04, 2.3, 2.53], "Ga31": [-2.77, 1.84, 1.19], "Hf149": [-0.79, 3.38, -0.85], "In38": [-1.12, -0.69, 3.38], "Hf155": [2.77, 2.47, -0.31], "O134": [0.62, 0.55, 3.66], "O110": [2.56, -1.8, 2.42], "O233": [-4.2, 0.65, 1.52], "O231": [4.18, 0.59, 2.93], "O192": [4.79, 1.93, 0.3], "O75": [-3.46, 2.91, 2.59], "Ga40": [1.06, 0.5, 5.41], "Ga13": [4.29, -2.04, 3.14], "O107": [-5.42, -1.6, 1.66], "O206": [3.62, -1.38, 4.86], "O77": [2.64, 1.46, 5.53], "In32": [5.36, 2.28, 2.46], "O102": [4.1, -3.93, 3.14], "O68": [1.26, -1.05, 6.31], "O222": [-5.0, -1.75, 4.15], "In24": [4.51, 0.49, 5.09], "O122": [-0.07, 1.12, 6.88], "O70": [4.65, 4.2, 3.08], "O93": [-5.23, 2.11, 4.62], "O236": [1.11, 3.71, 6.21], "O124": [3.47, 4.39, 5.64], "Ga14": [2.56, 4.15, 7.46], "O121": [1.41, 3.02, 8.72], "O185": [3.87, 3.19, 8.35], "O188": [1.84, -5.25, 8.04], "Ga4": [-5.08, -4.02, 7.41], "In34": [3.15, -3.92, 9.24], "O115": [4.72, -5.03, 8.35], "Ga30": [5.34, 4.24, 8.79]}}, "higher_forms_without_the_electronic_search": {"r²SCAN": [{"eV_higher": 0.63, "net_spin_moment_mu_B": 0, "new_bonds_angstrom": {"Ga35–O230": 2.1, "O62–In261": 2.18, "O86–In261": 2.13, "O94–In261": 2.14, "O98–In261": 2.27, "O186–O230": 1.5, "O186–In261": 2.3, "O244–In261": 2.05}, "broken_bonds_angstrom": {"Ga13–O231": 2.63, "In32–O230": 3.63, "Zn50–O230": 2.62}}, {"eV_higher": 0.85, "net_spin_moment_mu_B": 0, "new_bonds_angstrom": {"Ga35–O230": 2.12, "O62–In261": 2.19, "O86–In261": 2.13, "O94–In261": 2.13, "O98–In261": 2.29, "O186–O230": 1.47, "O230–In261": 2.28, "O244–In261": 2.06}, "broken_bonds_angstrom": {"Ga13–O231": 2.54, "In32–O230": 4.47, "Zn44–O230": 2.75, "Zn50–O230": 3.48, "Zn54–O103": 2.65}}, {"eV_higher": 1.91, "net_spin_moment_mu_B": 0, "new_bonds_angstrom": {"Zn49–O215": 2.18, "O62–O98": 1.47, "O86–In261": 2.15, "O94–In261": 2.09, "O98–In261": 2.17, "O108–Hf148": 2.65, "Hf150–O207": 2.6, "O186–In261": 2.08, "O244–In261": 2.01}, "broken_bonds_angstrom": {"In38–O62": 2.89, "Ga40–O123": 2.84, "Zn49–O98": 4.45, "O98–Hf148": 3.94}}]}}, {"charge": "0", "formation_energy_eV": {"HSE06": 7.61, "HISS": 7.98, "r²SCAN": 7.22}, "in_HSE06": {"net_spin_moment_mu_B": 1, "atoms": [{"atom": "In261", "bonds_angstrom": {"O244": 2.054, "O94": 2.146, "O86": 2.152, "O186": 2.175, "O62": 2.201, "O98": 2.267}, "iao_charge": 1.16}, {"atom": "O230", "bonds_angstrom": {"Zn50": 1.997, "Hf155": 2.131, "In32": 2.325}, "bond_angles_degrees": [102.1, 103.5, 106.8], "iao_charge": -0.76, "iao_charge_in_the_clean_stack": -1.03}, {"atom": "O186", "bonds_angstrom": {"Zn44": 1.969, "Hf155": 2.149, "In261": 2.175}, "bond_angles_degrees": [112.5, 120.4, 126.4], "iao_charge": -0.83, "iao_charge_in_the_clean_stack": -0.92}], "new_bonds_angstrom": {"O62–In261": 2.2, "O86–In261": 2.15, "O94–In261": 2.15, "O98–In261": 2.27, "O186–In261": 2.17, "O244–In261": 2.05}, "largest_move_of_a_host_atom_angstrom": {"within 5 Å": 0.23, "beyond": 0.14}, "hirshfeld_spins": {"O230": 0.5, "O186": 0.34}, "hyperfine_couplings_MHz": [{"atom": "O230", "isotope": "O-17", "isotropic": -64.9, "principal_values": [-241.0, 22.6, 23.8]}, {"atom": "O186", "isotope": "O-17", "isotropic": -68.2, "principal_values": [-189.7, -7.7, -7.2]}, {"atom": "In261", "isotope": "In-115", "isotropic": -53.2, "principal_values": [-66.8, -65.0, -27.9]}, {"atom": "O70", "isotope": "O-17", "isotropic": -12.3, "principal_values": [-29.1, -3.9, -3.9]}], "localised_orbitals": [{"eV": 2.04, "spin": "down", "filling": 0.0, "share_on_the_near_atoms": 0.39, "largest_shares": {"O230": 0.42, "O186": 0.29}}], "included_correction_for_periodic_images_eV": 0.0, "near_atoms_angstrom": {"In261": [0.0, 0.0, 0.0], "O244": [-0.29, 1.49, -1.38], "O94": [1.19, -1.53, -0.92], "O86": [-1.57, -1.14, -0.92], "O186": [1.75, 1.05, 0.75], "O62": [-1.2, 0.99, 1.56], "O98": [-0.1, -1.81, 1.36], "Hf148": [-0.49, -2.94, -0.57], "Zn53": [2.57, -2.0, 0.42], "In38": [-1.15, -0.75, 3.0], "O189": [2.55, 1.26, -1.9], "O208": [0.67, -0.3, -3.37], "Zn44": [2.41, 0.31, 2.45], "Ga35": [-0.13, 2.27, 2.67], "Hf149": [-0.69, 3.37, -0.82], "O134": [0.6, 0.55, 3.47], "Ga31": [-2.82, 1.85, 1.15], "Hf155": [2.9, 2.53, -0.31], "O230": [2.97, 2.5, 1.82], "Zn50": [2.59, 4.41, 2.27], "In32": [5.2, 2.25, 2.41]}}, "change of HSE06's formation energy in a cell of twice the area, eV": 0.01}, {"charge": "−1", "formation_energy_eV": {"HSE06": 8.56, "HISS": 9.34, "r²SCAN": 7.49}, "in_HSE06": {"net_spin_moment_mu_B": 0, "atoms": [{"atom": "In261", "bonds_angstrom": {"O186": 2.052, "O244": 2.072, "O86": 2.138, "O94": 2.171, "O62": 2.237, "O98": 2.313}, "iao_charge": 1.15}], "new_bonds_angstrom": {"O62–In261": 2.24, "O86–In261": 2.14, "O94–In261": 2.17, "O98–In261": 2.31, "O186–In261": 2.05, "O244–In261": 2.07}, "largest_move_of_a_host_atom_angstrom": {"within 5 Å": 0.14, "beyond": 0.06}, "included_correction_for_periodic_images_eV": 0.08, "near_atoms_angstrom": {"In261": [0.0, -0.02, -0.04], "O186": [1.61, 1.01, 0.69], "O244": [-0.36, 1.48, -1.42], "O86": [-1.56, -1.17, -0.94], "O62": [-1.22, 0.98, 1.54], "O94": [1.2, -1.59, -0.94], "O98": [-0.1, -1.87, 1.34], "Hf148": [-0.47, -2.98, -0.56], "In38": [-1.13, -0.75, 2.96], "Zn53": [2.57, -1.99, 0.43], "O189": [2.54, 1.21, -1.89], "Zn44": [2.45, 0.45, 2.36], "O208": [0.66, -0.32, -3.37], "Ga35": [-0.11, 2.24, 2.64], "Hf149": [-0.68, 3.36, -0.81], "O134": [0.6, 0.55, 3.46], "Ga31": [-2.82, 1.88, 1.16]}}, "change of HSE06's formation energy in a cell of twice the area, eV": -0.07}], "to_add_to_HSE06's_formation_energies_eV": {"with Hf from amorphous HfO₂ that is in equilibrium with the element O": -10.39}, "agreement_of_the_functionals": {"formation_energies_of_one_sign": "3 of 3"}, "run_times": ["r²SCAN relaxation in our DFT code, 12 runs (260 atoms): 209 to 999 s each on 16 vCPUs (AMD EPYC, Intel Xeon, Intel Xeon 6975P-C, Intel Xeon Platinum 8488C).", "search of the defect's forms with the learned potential PET-MAD, 2 runs (260 atoms): 205 to 250 s each on 16 vCPUs (AMD EPYC).", "r²SCAN single point with a search for lower states in our DFT code, 5 runs (260 atoms): 201 to 658 s each on 32 vCPUs (AMD EPYC, AMD EPYC 9755).", "r²SCAN rough single points on the proposed forms in our DFT code, 3 runs (260 atoms): 70 to 266 s each on 16 vCPUs (AMD EPYC, Intel Xeon 6975P-C).", "relaxations with a learned potential, and not DFT, 6 runs (260 atoms): 5 to 17 s each on one shared H100.", "HSE06 relaxation in our DFT code, 5 runs (260 atoms): 405 to 1,922 s each on 32 vCPUs (AMD EPYC, Intel Xeon).", "HSE06 single point with a search for lower states in our DFT code, 5 runs (260 atoms): 1,134 to 2,861 s each on 32 vCPUs (AMD EPYC, Intel Xeon).", "HISS single point with a search for lower states in our DFT code, 4 runs (260 atoms): 1,306 to 1,890 s each on 32 vCPUs (AMD EPYC, Intel Xeon).", "TASK single point with a search for lower states in our DFT code, 4 runs (260 atoms): 219 to 282 s each on 32 vCPUs (AMD EPYC, Intel Xeon).", "HSE06 relaxation in our DFT code (520 atoms): 54 s on one H200.", "HSE06 relaxation in our DFT code, 3 runs (520 atoms): 71 to 156 s each on one H100."]}